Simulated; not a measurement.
{"formula": "MnAs2O6", "space_group": "P-31m", "property": "altermagnetism and spin splitting", "method": {"name": "r²SCAN+U (U = 1.7 eV on Mn)", "program": "dft", "known_error": "Its classing of a given order agreed with a second analysis for all 137 antiferromagnets in our tests, so it is as sure as the calculated order and structure."}, "notes": ["These values belong to the calculated collinear order, which may well not be the real one, and another order would have others.", "In the calculated order, spins are opposed in half of the Mn–Mn pairs at 4.71 Å and in 2/3 at 4.81 Å. The real crystal's pattern can be another.", "The remaining notes are on the crystal's structure and ground state.", "In our tests on oxides of divalent Mn or Ni, the gap in r²SCAN with a U was mostly too narrow, by up to 1.8 eV.", "r²SCAN+U can choose the wrong magnetic order, or give one to a crystal that really has none."], "values": {"is_altermagnet": false, "largest_spin_moment_within_a_sphere_μB": 4.34}, "structure": {"cell": {"a": 4.811, "c": 4.711}, "sites": [["Mn", "1a", 0, 0, 0], ["As", "2d", "1/3", "2/3", 0.5], ["O", "6k", 0.369, 0, 0.284]], "relaxed_in": "r²SCAN+U (U = 1.7 eV on Mn)", "starting_structure": "a calculated one from the Materials Project"}, "ground_state": {"method": "r²SCAN+U", "program": "dft", "energy_above_hull_meV_per_atom": 0, "magnetic_order": "antiferromagnetic"}, "notes_on_the_results": {"notes": ["It isn't an altermagnet, since a translation takes one spin's atoms to the other's, which makes the two spins' bands the same at every k-point. None of the orders that were searched is one."]}}